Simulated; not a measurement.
{"series": "Core levels after a step on α-cristobalite SiO₂(101) with 4.9 single silanols per nm²: a precursor of Hf binds at O–H and loses Me as CH₄", "what_changes": "the rest of the precursor", "about": "These values are gathered from the members' own records, and the series may have further members that aren't given here. A pair of members is compared in the methods that have both. The methods disagree on it if two put it in opposite orders, each by more than any stated margin, and it's otherwise too close to tell if one is within that margin. Signs are counted likewise. A percentage is null where the mean size is within the margin. Agreement between methods doesn't show that they're right.", "quantities": [{"quantity": "Hf 4f7/2 binding energy from the clean face's vacuum level, in eV", "methods_and_checks": ["Plane-wave PAW DFT in VASP 6.6.1, as the difference of total energies with and without a core hole, corrected on a surface for the hole's periodic images. Each functional takes the same structure, which r²SCAN+rVV10 in our DFT code relaxed, mostly from a learned potential's proposal. Each element's binding energies are tied to one measured line, so the functionals' agreement on their size shows little, and it's their changes between members that test them. The runs have a frozen core, and on our test molecules r²SCAN's 2p shifts of Al, Si, P and S were on average 6 to 7% larger than all-electron PySCF's, by up to 0.6 eV, and some metals' were off by as large a share or more. A small shift whose initial- and final-state parts nearly cancel can be off by a larger one. A member with unlike atoms of an element gives the sort that its note names. Unless the quantity names an element, that atom can be of another element from one member to the next, as the one that binds comes first. Outside metals each face has its own zero, its vacuum level, so a change of binding energy between faces includes that of their potentials, and spectra wouldn't show it as it stands. Members can differ in their site and coverage, and their own records have the known errors."], "members": [{"member": "Hf(MeCp)₂Me(OMe)", "note": "4f7/2 of Hf in C13H17HfO, bonded to O and 10 C, and to O of the surface; its sort is unchecked against measurements", "r²SCAN": 21.87, "HSE06": 21.78, "PBEsol": 21.58}, {"member": "HfCp₂Me₂", "note": "4f7/2 of Hf in C11H13Hf, bonded to 11 C, and to O of the surface; its sort is unchecked against measurements", "r²SCAN": 21.5, "HSE06": 21.36, "PBEsol": 21.26}], "agreement": {"margin": 0.1, "all methods": {"on_each_member's_sign": {"agree": 2, "disagree": 0}, "on_each_pair's_order": {"agree": 1, "disagree": 0}}, "HSE06 against r²SCAN": {"on_each_member's_sign": {"agree": 2, "disagree": 0}, "on_each_pair's_order": {"agree": 1, "disagree": 0}, "mean_difference": -0.115, "mean_absolute_difference_as_percent_of_the_mean_size": 0.5, "mean_absolute_difference_in_changes_between_members_as_percent_of_their_mean_size": 13.5}, "PBEsol against r²SCAN": {"on_each_member's_sign": {"agree": 2, "disagree": 0}, "on_each_pair's_order": {"agree": 1, "disagree": 0}, "mean_difference": -0.265, "mean_absolute_difference_as_percent_of_the_mean_size": 1.2, "mean_absolute_difference_in_changes_between_members_as_percent_of_their_mean_size": 13.5}}}, {"quantity": "C 1s binding energy from the clean face's vacuum level, in eV", "methods_and_checks": ["Plane-wave PAW DFT in VASP 6.6.1, as the difference of total energies with and without a core hole, corrected on a surface for the hole's periodic images. Each functional takes the same structure, which r²SCAN+rVV10 in our DFT code relaxed, mostly from a learned potential's proposal. Each element's binding energies are tied to one measured line, so the functionals' agreement on their size shows little, and it's their changes between members that test them. The runs have a frozen core, and on our test molecules r²SCAN's 2p shifts of Al, Si, P and S were on average 6 to 7% larger than all-electron PySCF's, by up to 0.6 eV, and some metals' were off by as large a share or more. A small shift whose initial- and final-state parts nearly cancel can be off by a larger one. A member with unlike atoms of an element gives the sort that its note names. Unless the quantity names an element, that atom can be of another element from one member to the next, as the one that binds comes first. Outside metals each face has its own zero, its vacuum level, so a change of binding energy between faces includes that of their potentials, and spectra wouldn't show it as it stands. Members can differ in their site and coverage, and their own records have the known errors."], "members": [{"member": "Hf(MeCp)₂Me(OMe)", "note": "1s of C in C13H17HfO, bonded to H, 2 C and Hf; its sort is unchecked against measurements", "r²SCAN": 290.11, "HSE06": 290.2, "PBEsol": 290.16}, {"member": "HfCp₂Me₂", "note": "1s of C in C11H13Hf, bonded to H, 2 C and Hf; its sort is unchecked against measurements", "r²SCAN": 290.17, "HSE06": 290.25, "PBEsol": 290.21}], "agreement": {"margin": 0.1, "all methods": {"on_each_member's_sign": {"agree": 2, "disagree": 0}, "on_each_pair's_order": {"agree": 0, "disagree": 0, "too_close_to_tell": 1}}, "HSE06 against r²SCAN": {"on_each_member's_sign": {"agree": 2, "disagree": 0}, "on_each_pair's_order": {"agree": 0, "disagree": 0, "too_close_to_tell": 1}, "mean_difference": 0.085, "mean_absolute_difference_as_percent_of_the_mean_size": 0.0, "mean_absolute_difference_in_changes_between_members_as_percent_of_their_mean_size": null}, "PBEsol against r²SCAN": {"on_each_member's_sign": {"agree": 2, "disagree": 0}, "on_each_pair's_order": {"agree": 0, "disagree": 0, "too_close_to_tell": 1}, "mean_difference": 0.045, "mean_absolute_difference_as_percent_of_the_mean_size": 0.0, "mean_absolute_difference_in_changes_between_members_as_percent_of_their_mean_size": null}}}, {"quantity": "shift from the substrate's own line, of a surface atom that the species has changed, in eV", "methods_and_checks": ["Plane-wave PAW DFT in VASP 6.6.1, as the difference of total energies with and without a core hole, corrected on a surface for the hole's periodic images. Each functional takes the same structure, which r²SCAN+rVV10 in our DFT code relaxed, mostly from a learned potential's proposal. Each element's binding energies are tied to one measured line, so the functionals' agreement on their size shows little, and it's their changes between members that test them. The runs have a frozen core, and on our test molecules r²SCAN's 2p shifts of Al, Si, P and S were on average 6 to 7% larger than all-electron PySCF's, by up to 0.6 eV, and some metals' were off by as large a share or more. A small shift whose initial- and final-state parts nearly cancel can be off by a larger one. A member with unlike atoms of an element gives the sort that its note names. Unless the quantity names an element, that atom can be of another element from one member to the next, as the one that binds comes first. Outside metals each face has its own zero, its vacuum level, so a change of binding energy between faces includes that of their potentials, and spectra wouldn't show it as it stands. Members can differ in their site and coverage, and their own records have the known errors."], "members": [{"member": "Hf(MeCp)₂Me(OMe)", "note": "1s of surface O bonded to Si, and to Hf of the species; its sort is unchecked against measurements", "r²SCAN": -1.55, "HSE06": -1.57, "PBEsol": -1.44}, {"member": "HfCp₂Me₂", "note": "1s of surface O bonded to Si, and to Hf of the species; its sort is unchecked against measurements", "r²SCAN": -1.44, "HSE06": -1.48, "PBEsol": -1.32}], "agreement": {"margin": 0.1, "all methods": {"on_each_member's_sign": {"agree": 2, "disagree": 0}, "on_each_pair's_order": {"agree": 0, "disagree": 0, "too_close_to_tell": 1}}, "HSE06 against r²SCAN": {"on_each_member's_sign": {"agree": 2, "disagree": 0}, "on_each_pair's_order": {"agree": 0, "disagree": 0, "too_close_to_tell": 1}, "mean_difference": -0.03, "mean_absolute_difference_as_percent_of_the_mean_size": 2.0, "mean_absolute_difference_in_changes_between_members_as_percent_of_their_mean_size": 18.2}, "PBEsol against r²SCAN": {"on_each_member's_sign": {"agree": 2, "disagree": 0}, "on_each_pair's_order": {"agree": 1, "disagree": 0}, "mean_difference": 0.115, "mean_absolute_difference_as_percent_of_the_mean_size": 7.7, "mean_absolute_difference_in_changes_between_members_as_percent_of_their_mean_size": 9.1}}}]}